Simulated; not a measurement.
{"formula": "Ca2Ni2Ga", "space_group": "Immm", "property": "optical response and colour of a metal", "method": {"name": "r²SCAN", "program": "dft", "known_error": "In our tests on 21 metals, its reflectance near 633 nm missed the measured one by 4 percentage points in the median, but by 19 to 28 in copper, TiN and AuAl₂, and in an earlier test by 38 in VN."}, "notes": ["The spectrum is that of independent particles, without local fields or spin–orbit coupling. The free electrons' damping isn't calculated, but taken as 0.1 eV. The transitions between bands are smeared by 0.1 eV, and their lifetimes, which would smooth peaks and dips, are left out.", "A reflectance is a flat surface's at normal incidence, and the colour is that of its mirror reflection in daylight. They and ε are means over polarisations. The film is free-standing and has that mean ε, and the sunlight is AM1.5G. The sphere is far smaller than the wavelength, and a value for a range is a mean over photon energy. The dip is the lowest clear local minimum from 390 to 750 nm, and its place is only rough.", "The lowest plasmon is taken as the first energy at which ε₁ rises through zero with an ε₂ under 2, or under 5 if that zero is sharp. The strongest peak of energy loss can lie far higher. Over 8 eV ε₁ often grazes zero, so the plasmon can be many eV wide, and another zero could have counted. Its energy hasn't been tested against measurement."], "values": {"unscreened_plasma_energy_of_free_electrons_eV": 4.08, "least_unscreened_plasma_energy_over_polarisations_eV": 2.35, "polarisation_of_plasmon_and_onset": "along a", "lowest_plasmon_eV": 11.74, "interband_onset_eV": null, "reflectance_percent": {"450 nm": 46, "550 nm": 57, "633 nm": 56, "650 nm": 56}, "permittivity_at_633_nm": {"ε1": -3.4, "ε2": 14}, "dip_in_reflectance": {"wavelength_nm": 440, "reflectance_percent": 45}, "interband_ε2": {"0.5 eV": 89, "0.75 eV": 36, "1 eV": 22, "1.25 eV": 16, "1.5 eV": 12, "2 eV": 14, "3 eV": 11, "5 eV": 3.5}, "plasmonic_quality_−ε1/ε2_at_633_nm": 0.24, "colour_CIELAB": {"L*": 79, "a*": -3, "b*": 8, "C*": 8}, "sunlight_absorbed_by_an_opaque_piece_percent": 40, "daylight_through_a_10_nm_film_percent": 33, "width_of_hyperbolic_range_eV": 0.0, "absorption_of_a_small_sphere_in_water_um2_per_um3": {"400 to 700 nm": 22, "700 to 1350 nm": 6.5}, "mean_interband_ε2_from_800_to_2500_nm": 29}, "structure": {"cell": {"a": 4.038, "b": 5.344, "c": 8.935}, "sites": [["Ca", "4i", 0, 0, 0.3073], ["Ni", "4g", 0, 0.2436, 0], ["Ga", "2b", 0, 0.5, 0.5]], "relaxed_in": "r²SCAN", "starting_structure": "a calculated one from the Open Quantum Materials Database"}, "ground_state": {"method": "r²SCAN", "program": "dft", "energy_above_hull_meV_per_atom": 1, "magnetic_order": "none"}, "notes_on_the_results": {"notes": ["The free electrons' plasma energy is 4.08 eV (6.0 along a, 3.0 along b and 2.3 along c). The plasmon is given for light polarised along a, where the crystal conducts best. That polarisation's ε₁ first rises through zero at 6.36 eV, but with an ε₂ of 2.5 that is too damped to count as a plasmon. With such a loss a zero counts only if its width is under a fifth of its energy, and this one's width is 4.61 eV. The lowest zero that is sharp, or has little loss, is the plasmon at 11.74 eV. By axis, the lowest plasmons are: none under 8 eV (a zero at 6.36 eV is too damped) along a, none under 8 eV (a zero at 0.40 eV is too damped) along b and 6.27 eV (a zero at 0.29 eV is too damped) along c.", "Up to 8 eV, the mean ε₂ of the transitions between bands has a local peak of 3.8 at 7.4 eV. For light polarised along a, the ε₂ of the transitions between bands is already over 1 at 0.3 eV, the lowest energy that is looked at, so no onset is given. A clear window, in which it stays under 1 just above the plasmon, is looked for only where the plasmon lies under 5 eV.", "At 633 nm, by axis, ε is −10 + 9.0i along a, −5.4 + 22i along b and 5.3 + 11i along c. Depending on the polarisation, it reflects 70% along a, 60% along b and 39% along c, a contrast of 31 points.", "Between 0.5 and 5 eV, a small sphere of it in water absorbs with its most prominent peak at 4.89 eV, where its cross-section for each volume is 118 μm² per μm³ and ε is −2.4 + 2.8i for the polarisation that absorbs most. The sphere's plasmon needs ε₁ near −3.5 and a small ε₂.", "From 1.37 eV to 3.11 eV, ε₁ is negative for one polarisation and positive for another, and that is the widest of several such stretches. But to count as hyperbolic it has to be larger in size than ε₂ in both, and no such range is 0.05 eV wide. Within that stretch it comes nearest at 1.80 eV, where ε is −12 + 9.3i along a, −2.8 + 24i along b and 5.7 + 9.6i along c."]}, "run_times": {"this_property": ["r²SCAN single point with independent-particle optics (5 atoms, 768 k-points, 49 empty bands, k·p interpolation between the k-points): 24 min on 4 vCPUs (AMD EPYC)."]}}